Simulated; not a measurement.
{"formula": "LaPuO2Br2", "space_group": "P4mm", "property": "relaxed structure and formation energy", "method": {"name": "r²SCAN+rVV10", "program": "dft", "known_error": "On compounds of Pa to Cm in our tests, with or without rVV10, it missed over 50 measured formation enthalpies by 0.07 to 0.08 eV per atom and 147 volumes by 2.2% on average."}, "notes": ["The values with spin–orbit coupling rest on a further run, with no atom moved and the spins started along c. All the others leave it out. With Pa to Cm we haven't tested the coupling's effect on the formation energy against measurement, and it can differ much between functionals and between programs.", "The hull is built from a list of measured and predicted phases of these elements, in the same method. Most of those were relaxed by a learned potential and then loosely by DFT, which in a few left the potential's cell as it was.", "In our tests the cohesive energies of Th to Cm missed by up to 1 eV per atom.", "The density takes Pu's mass number as 244.", "A label such as Br1 counts that element's sites, in the structure's order.", "Our list of phases has no other structure of this formula, so none was compared.", "A partly filled 5f shell has several states in r²SCAN, and a calculation can end in one that is up to 0.1 eV per atom above the lowest, with another gap and another ranking of the magnetic orders.", "The moments on plutonium are the spins alone, without the orbital moment, which opposes the spin and is usually as large or larger. The real moments on plutonium, and their order, may be quite different, or they may vanish. With five 5f electrons plutonium's real moment is about 1 μB at most, and with six it is zero, so a larger spin here doesn't mean a larger real moment.", "Plutonium has no stable isotope, so this crystal is radioactive.", "Whether the band gap is direct is left open, since the calculated cell, of 24 atoms, is nearly 4 copies of a smaller one, whose bands it folds together. r²SCAN puts the filled 5f levels of plutonium too high and the empty ones too low, so the real gap may be much wider than r²SCAN's, as it was by 1.5 to 2 eV in our tests of three dioxides.", "Its two gaps alone don't show whether spin–orbit coupling has inverted the bands.", "With spin–orbit coupling a gap in r²SCAN+rVV10 is usually too narrow, unless the bands are inverted, so it needn't be nearer the real one than the gap without.", "r²SCAN+rVV10 can choose the wrong magnetic order, or give one to a crystal that really has none."], "caution": "Some of these results are doubtful; see the notes after them.", "structure": {"cell": {"a": 4.077, "c": 7.465}, "sites": [["La", "1a", 0, 0, 0], ["Pu", "1b", 0.5, 0.5, 0.3215], ["O", "2c", 0.5, 0, 0.1653], ["Br", "1a", 0, 0, 0.5208], ["Br", "1b", 0.5, 0.5, 0.7992]], "relaxed_in": "r²SCAN+rVV10", "before_relaxation": {"source": "a calculated one from the Open Quantum Materials Database", "space_group": "P4mm", "cell": {"a": 4.071, "c": 7.828}, "sites": [["La", "1a", 0, 0, 0], ["Pu", "1b", 0.5, 0.5, 0.3076], ["O", "2c", 0.5, 0, 0.1572], ["Br", "1a", 0, 0, 0.5079], ["Br", "1b", 0.5, 0.5, 0.8036]]}}, "values": {"formation_energy_eV_per_atom": -3.124, "energy_above_hull_meV_per_atom": 4, "cohesive_energy_eV_per_atom": 5.89, "band_gap_eV": 0.24, "density_g_per_cm3": 7.69, "volume_Å3_per_atom": 20.68, "magnetic_order": "ferromagnetic", "kind_of_order_is_decided_in_this_method": false, "net_moment_μB_per_formula_unit": 5.0, "formation_energy_with_spin_orbit_eV_per_atom": -3.112, "band_gap_with_spin_orbit_eV": 0.12, "dimensions_of_bonding": 3, "is_polar": true, "nearest_neighbours_Å": {"Pu–O": 2.35, "La–O": 2.38, "Pu–Br": 3.24, "La–Br": 3.25}, "neighbours": {"La": "4 O at 2.38 Å and 5 Br (4 at 3.25 and 1 at 3.58 Å) [1 more Br at 3.89 Å]", "Pu": "4 O at 2.35 Å and 5 Br (4 at 3.24 and 1 at 3.57 Å) [1 more Br at 3.90 Å]", "O": "2 Pu at 2.35 Å and 2 La at 2.38 Å", "Br1": "4 Pu at 3.24 Å and 1 La at 3.58 Å", "Br2": "4 La at 3.25 Å and 1 Pu at 3.57 Å"}, "shortest_distances_of_other_pairs_Å": {"La–Pu": 3.75}, "lowest_mixture_of_other_formulas": [{"formula": "LaOBr", "space_group": "P4/nmm", "share_of_atoms": 0.5, "formation_energy_eV_per_atom": -3.334, "structure_is_from": "the Materials Project"}, {"formula": "PuOBr", "space_group": "P4/nmm", "share_of_atoms": 0.5, "formation_energy_eV_per_atom": -2.922, "structure_is_from": "the Materials Project"}], "energy_above_that_mixture_meV_per_atom": 4}, "notes_on_the_results": {"notes": ["DFT reaches this structure both by itself and after a learned potential has taken the relaxation's first steps. No distortion of lower symmetry was looked for, except any that an order of spins or orbitals brings, so the crystal may be unstable against one.", "Through its 4 O and 5 Br, La shares faces with 4 La, edges with 8 Pu, and corners with 4 La. Through its 4 O and 5 Br, Pu shares faces with 4 Pu, edges with 8 La, and corners with 4 Pu.", "The crystal's strongest bonds, judged by their lengths, formed layers before its relaxation, and now form a three-dimensional network. A bond that joins them, Pu–Br, has shortened from 3.88 to 3.57 Å.", "The formation energy is relative to double hcp La, distorted δ-Pu (not its usual form, antiferromagnetic in r²SCAN+rVV10, unlike the real metal), O₂ molecules and solid Br₂.", "The magnetic order is undecided, since an order that lay near or below parallel spins in rougher runs has no final run on this structure.", "A distortion to a lower symmetry shifts atoms by up to 0.02 Å, which is averaged out in the structure that is given. Before that averaging, Pu has 4 O (1 at 2.33 and 3 at 2.36 Å).", "A run with spin–orbit coupling can settle in several states, so it was started both afresh and from the saved density of a run without the coupling. The start from the density gives the values with the coupling, since it ended 16 meV per Pu atom below the fresh start, which had a gap of 0.21 eV. These starts can't rule out a still lower state. Each run that read the density was on the DFT code, and its time includes a repeat of the run that saved it."]}, "run_times": {"relaxation_and_ground_state": ["The learned potential PET-OMat, first guess at the structure, which DFT may not use (6 atoms): 7 s on 4 vCPUs (Intel Xeon).", "r²SCAN+rVV10 single point, 15 runs (spin-polarised): from 14 s (6 atoms, 150 k-points, light settings) to 80 s (6 atoms, 512 k-points) on 4 vCPUs, summing to 8.4 min.", "r²SCAN+rVV10 single point, 4 runs (spin-polarised): from 32 s (12 atoms, 243 k-points) to 7.8 min (24 atoms, 80 k-points) on 16 vCPUs (AMD EPYC), summing to 13 min.", "r²SCAN+rVV10 relaxation, 3 runs (6 atoms, spin-polarised): from 68 s (150 k-points, 7 steps) to 4.6 min (128 k-points, 14 steps) on 4 vCPUs, summing to 7.4 min.", "r²SCAN+rVV10 relaxation, 4 runs (24 atoms, spin-polarised): from 3.9 min (80 k-points, 2 steps) to 17 min (40 k-points, 11 steps) on 16 vCPUs, summing to 45 min.", "r²SCAN+rVV10 single point with band energies, 3 runs (24 atoms, spin-polarised): from 2.6 min (24 k-points, bands at 17 k-points) to 4.9 min (80 k-points, bands at 87 k-points) on 16 vCPUs (AMD EPYC), summing to 12 min.", "r²SCAN+rVV10+SOC single point with band energies, 4 runs (24 atoms, 24 k-points): from 17 min (bands at 17 k-points) to 62 min (with a search for the band edges over many further k-points) on 16 vCPUs (Intel Xeon), summing to 2.6 h.", "Together these used 60 vCPU-hours."]}}